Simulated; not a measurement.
{"material": "Sn(100) on Ta₂C(0001) (anti-CdI₂ structure)", "family": "metal films on conducting carbides and nitrides", "design": {"metal": "Sn(100)", "substrate": "Ta2C(0001)"}, "interface": "Sn(100) on Ta₂C(0001) (anti-CdI₂ structure)", "metal_structure": "β-tin", "model": "A clean film on a clean face, at 0 K. It is strained to a common cell with at least six of its atoms to a layer, and never to a smaller one or a multiple of that, even where the two lattices match, so it usually meets the face at many different sites. The work of adhesion is the work to part them, or twice the metal's surface energy if that is less. The contact angle follows from it by the Young–Dupré equation.", "method": "r²SCAN+rVV10 with PAW at 450 eV, in the DFT code. The learned potential PET-MAD searched for the face's reconstruction and the film's placing, and DFT relaxed the lowest that it found, with the ceramic's lower half held and the film's outer layers rigid. There is no dipole correction. Each material's crystal and surface energy, and an insulator's band edges, were calculated once beforehand, and aren't among this design's timed runs.", "check_against_measurements": {"summary": "The work of adhesion was compared with published wetting, mostly read at second hand (Samsonov 1980, Xiao 1996, Nicholas 1998, Frage 2002, and others). Nearly all is of liquid drops, whose works were divided by 0.78, the median ratio of the liquids' measured tensions to the calculated surface energies. Only six pairs on these crystals were scored, too few for a verdict. Changes between Ag, Cu, Co and Ni on TiN were 0.89 J/m² off, against 1.68 for predicting none. The one change of substrate was 2.7 J/m² off, against a single doubtful angle for Co on ZrN, so the least change is supported only for a change of metal. On TiN and TiC, Ag, Cu, Co and Sn came out 0.5 to 1.2 J/m² too high. Pairs that reacted in the laboratory or were disputed were left out, though some are allowed here, such as Co on TiC. The angle was not scored, and the height is unchecked. Those six are all on the rock salt structure. Two that were found later, Cu on Mo₂C and Ag on Ti₂SnC, were missed by 0.1 and 0.2 J/m². The second was calculated to wet fully, so its value is just twice silver's surface energy. The other structures are unchecked, as are films of Sb, Bi and compounds.", "properties": {"work of adhesion": {"bar": "missed, with an error in a change of 1.30 J/m² where at most 0.45 was allowed, on 4 independent changes where 8 were needed", "least_change_taken_as_resolved": "1.5 J/m²"}}}, "caution": "Some of these results are doubtful; see the notes after them.", "work_of_adhesion_J_per_m2": 1.19, "work_to_part_J_per_m2": 3.16, "work_to_part_before_sides_relax_J_per_m2": 3.35, "work_to_part_by_PET_MAD_J_per_m2": 2.76, "given_back_as_sides_relax_J_per_m2": {"film": 0.14, "ceramic": 0.05}, "contact_angle_degrees": 0, "metal_surface_energy_J_per_m2": 0.59, "ceramic_surface_energy_mean_of_both_faces_J_per_m2": 3.41, "first_layer_above_highest_ceramic_atom_angstrom": 2.41, "first_layer_to_nearest_ceramic_atom": {"Sn–Ta": {"least_angstrom": 2.78, "mean_angstrom": 2.85, "film_atoms": 12, "film_atoms_near_the_least": 12, "near_means_within_angstrom": 0.35}, "Sn–C": {"least_angstrom": 3.67, "mean_angstrom": 3.86, "film_atoms": 12, "film_atoms_near_the_least": 11, "near_means_within_angstrom": 0.35}}, "in_the_top_angstrom_of_a_cell_of_the_bare_face": "1 Ta", "area_angstrom2": 108.4, "film_principal_strains": [0.0236, -0.0466], "angle_as_laid_between_film_shortest_in_plane_bond_and_face_shortest_repeat_degrees": 2.2, "k_mesh": [3, 3, 1], "crystals": ["Ta₂C is indexed in P-3m1, with a = 3.103 Å, c = 4.933 Å, as DFT relaxed it. It started from the Crystallography Open Database's entry 8101059, which PET-MAD relaxed first."], "structure_relaxed_by_PET_MAD": {"cell_angstrom": [[3.103, -10.748, 0.0], [10.86, -2.687, 0.0], [0.0, 0.0, 29.832]], "elements": ["Ta", "Ta", "Ta", "Ta", "Ta", "Ta", "Ta", "Ta", "Ta", "Ta", "Ta", "Ta", "Ta", "C", "C", "C", "C", "C", "C", "C", "C", "C", "C", "C", "C", "C", "Ta", "Ta", "Ta", "Ta", "Ta", "Ta", "Ta", "Ta", "Ta", "Ta", "Ta", "Ta", "Ta", "Ta", "Ta", "Ta", "Ta", "Ta", "Ta", "Ta", "Ta", "Ta", "Ta", "Ta", "Ta", "Ta", "C", "C", "C", "C", "C", "C", "C", "C", "C", "C", "C", "C", "C", "Ta", "Ta", "Ta", "Ta", "Ta", "Ta", "Ta", "Ta", "Ta", "Ta", "Ta", "Ta", "Ta", "Sn", "Sn", "Sn", "Sn", "Sn", "Sn", "Sn", "Sn", "Sn", "Sn", "Sn", "Sn", "Sn", "Sn", "Sn", "Sn", "Sn", "Sn", "Sn", "Sn", "Sn", "Sn", "Sn", "Sn", "Sn", "Sn", "Sn", "Sn", "Sn", "Sn", "Sn", "Sn", "Sn", "Sn", "Sn", "Sn", "Sn", "Sn", "Sn", "Sn", "Sn", "Sn", "Sn", "Sn", "Sn", "Sn", "Sn", "Sn"], "positions_angstrom": [[10.861, -9.854, 5.5], [7.758, -9.854, 5.5], [4.656, -9.854, 5.5], [9.31, -7.166, 5.5], [6.207, -7.166, 5.5], [3.104, -7.166, 5.5], [7.758, -4.479, 5.5], [4.656, -4.479, 5.5], [1.553, -4.479, 5.5], [6.207, -1.792, 5.5], [3.104, -1.792, 5.5], [10.861, -4.479, 5.5], [12.413, -12.541, 5.5], [12.412, -10.749, 6.71], [9.309, -10.749, 6.71], [6.206, -10.749, 6.71], [10.861, -8.062, 6.71], [7.758, -8.062, 6.71], [4.655, -8.062, 6.71], [9.309, -5.375, 6.71], [6.206, -5.375, 6.71], [3.104, -5.375, 6.71], [7.758, -2.688, 6.71], [4.655, -2.688, 6.71], [1.552, -2.688, 6.71], [0.001, -0.0, 6.71], [9.308, -8.957, 7.956], [6.206, -8.957, 7.956], [3.103, -8.957, 7.956], [7.757, -6.27, 7.956], [4.654, -6.27, 7.956], [12.411, -8.957, 7.956], [6.206, -3.583, 7.956], [3.103, -3.583, 7.956], [10.86, -6.27, 7.956], [7.757, -11.644, 7.956], [1.551, -0.896, 7.956], [9.308, -3.583, 7.956], [10.86, -11.644, 7.956], [10.864, -9.841, 10.403], [7.758, -9.85, 10.408], [4.664, -9.866, 10.402], [9.3, -7.168, 10.402], [6.209, -7.17, 10.4], [3.115, -7.172, 10.386], [7.739, -4.477, 10.398], [4.654, -4.464, 10.39], [1.556, -4.486, 10.391], [6.205, -1.776, 10.392], [3.092, -1.794, 10.394], [10.846, -4.485, 10.388], [12.412, -12.54, 10.398], [12.457, -10.745, 11.648], [9.316, -10.738, 11.676], [6.194, -10.772, 11.674], [10.882, -8.066, 11.666], [7.755, -8.062, 11.661], [4.667, -8.066, 11.661], [9.293, -5.381, 11.662], [6.193, -5.348, 11.66], [3.115, -5.369, 11.618], [7.735, -2.653, 11.657], [4.637, -2.679, 11.624], [1.547, -2.705, 11.621], [13.946, -13.471, 11.66], [9.312, -8.928, 12.935], [6.222, -8.978, 12.935], [3.157, -9.012, 12.88], [7.719, -6.275, 12.93], [4.661, -6.259, 12.872], [12.471, -8.973, 12.907], [6.183, -3.522, 12.907], [3.095, -3.588, 12.931], [10.854, -6.286, 12.874], [7.75, -11.645, 12.883], [1.507, -0.948, 12.906], [9.233, -3.603, 12.877], [10.901, -11.575, 12.888], [7.997, -10.066, 15.316], [10.311, -15.384, 15.354], [13.227, -14.17, 15.519], [10.971, -9.292, 15.348], [15.874, -12.912, 15.339], [17.276, -18.886, 15.336], [10.424, -12.47, 15.492], [12.426, -17.57, 15.309], [15.32, -16.338, 15.342], [13.245, -11.08, 15.492], [18.411, -15.921, 15.342], [16.701, -9.982, 15.315], [7.602, -13.04, 18.345], [6.085, -7.532, 18.315], [12.297, -17.489, 18.325], [10.706, -12.119, 18.464], [15.38, -16.453, 18.343], [13.819, -11.114, 18.454], [8.036, -9.958, 18.318], [9.65, -15.317, 18.39], [12.759, -14.43, 18.462], [11.117, -9.065, 18.384], [15.864, -13.391, 18.371], [17.291, -18.843, 18.339], [8.6, -9.768, 21.399], [10.152, -15.143, 21.399], [13.255, -14.247, 21.399], [11.703, -8.873, 21.399], [16.357, -13.351, 21.399], [17.909, -18.726, 21.399], [10.152, -12.232, 21.399], [11.703, -17.606, 21.399], [14.806, -16.71, 21.399], [13.255, -11.336, 21.399], [17.909, -15.814, 21.399], [16.358, -10.44, 21.399], [7.825, -12.904, 24.332], [6.273, -7.529, 24.332], [12.479, -17.382, 24.332], [10.928, -12.008, 24.332], [15.582, -16.486, 24.332], [14.03, -11.112, 24.332], [7.825, -9.992, 24.332], [9.376, -15.367, 24.332], [12.479, -14.471, 24.332], [10.928, -9.097, 24.332], [15.582, -13.575, 24.332], [17.133, -18.95, 24.332]]}, "structure_relaxed_by_DFT": {"cell_angstrom": [[3.103, -10.748, 0.0], [10.86, -2.687, 0.0], [0.0, 0.0, 29.832]], "elements": ["Ta", "Ta", "Ta", "Ta", "Ta", "Ta", "Ta", "Ta", "Ta", "Ta", "Ta", "Ta", "Ta", "C", "C", "C", "C", "C", "C", "C", "C", "C", "C", "C", "C", "C", "Ta", "Ta", "Ta", "Ta", "Ta", "Ta", "Ta", "Ta", "Ta", "Ta", "Ta", "Ta", "Ta", "Ta", "Ta", "Ta", "Ta", "Ta", "Ta", "Ta", "Ta", "Ta", "Ta", "Ta", "Ta", "Ta", "C", "C", "C", "C", "C", "C", "C", "C", "C", "C", "C", "C", "C", "Ta", "Ta", "Ta", "Ta", "Ta", "Ta", "Ta", "Ta", "Ta", "Ta", "Ta", "Ta", "Ta", "Sn", "Sn", "Sn", "Sn", "Sn", "Sn", "Sn", "Sn", "Sn", "Sn", "Sn", "Sn", "Sn", "Sn", "Sn", "Sn", "Sn", "Sn", "Sn", "Sn", "Sn", "Sn", "Sn", "Sn", "Sn", "Sn", "Sn", "Sn", "Sn", "Sn", "Sn", "Sn", "Sn", "Sn", "Sn", "Sn", "Sn", "Sn", "Sn", "Sn", "Sn", "Sn", "Sn", "Sn", "Sn", "Sn", "Sn", "Sn"], "positions_angstrom": [[10.861, -9.854, 5.5], [7.758, -9.854, 5.5], [4.656, -9.854, 5.5], [9.31, -7.166, 5.5], [6.207, -7.166, 5.5], [3.104, -7.166, 5.5], [7.758, -4.479, 5.5], [4.656, -4.479, 5.5], [1.553, -4.479, 5.5], [6.207, -1.792, 5.5], [3.104, -1.792, 5.5], [10.861, -4.479, 5.5], [12.413, -12.541, 5.5], [12.412, -10.749, 6.71], [9.309, -10.749, 6.71], [6.206, -10.749, 6.71], [10.861, -8.062, 6.71], [7.758, -8.062, 6.71], [4.655, -8.062, 6.71], [9.309, -5.375, 6.71], [6.206, -5.375, 6.71], [3.104, -5.375, 6.71], [7.758, -2.688, 6.71], [4.655, -2.688, 6.71], [1.552, -2.688, 6.71], [0.001, -0.0, 6.71], [9.308, -8.957, 7.956], [6.206, -8.957, 7.956], [3.103, -8.957, 7.956], [7.757, -6.27, 7.956], [4.654, -6.27, 7.956], [12.411, -8.957, 7.956], [6.206, -3.583, 7.956], [3.103, -3.583, 7.956], [10.86, -6.27, 7.956], [7.757, -11.644, 7.956], [1.551, -0.896, 7.956], [9.308, -3.583, 7.956], [10.86, -11.644, 7.956], [10.864, -9.838, 10.418], [7.753, -9.841, 10.424], [4.657, -9.862, 10.415], [9.297, -7.168, 10.428], [6.209, -7.165, 10.428], [3.116, -7.171, 10.41], [7.74, -4.475, 10.419], [4.654, -4.466, 10.415], [1.555, -4.486, 10.415], [6.204, -1.77, 10.41], [3.088, -1.795, 10.41], [10.837, -4.486, 10.409], [12.408, -12.537, 10.42], [12.437, -10.738, 11.651], [9.309, -10.73, 11.658], [6.188, -10.769, 11.658], [10.879, -8.06, 11.665], [7.751, -8.06, 11.68], [4.664, -8.066, 11.655], [9.287, -5.372, 11.659], [6.19, -5.348, 11.665], [3.114, -5.364, 11.63], [7.738, -2.662, 11.647], [4.636, -2.677, 11.625], [1.548, -2.705, 11.623], [13.947, -13.46, 11.649], [9.321, -8.938, 12.925], [6.206, -8.983, 12.92], [3.138, -8.996, 12.875], [7.729, -6.261, 12.919], [4.651, -6.26, 12.874], [12.467, -8.963, 12.911], [6.182, -3.517, 12.907], [3.099, -3.581, 12.942], [10.858, -6.268, 12.866], [7.747, -11.646, 12.862], [1.507, -0.946, 12.894], [9.249, -3.582, 12.89], [10.882, -11.587, 12.885], [7.995, -10.049, 15.264], [10.245, -15.424, 15.339], [13.16, -14.166, 15.558], [10.978, -9.324, 15.323], [15.854, -12.964, 15.317], [17.284, -18.86, 15.294], [10.568, -12.514, 15.487], [12.436, -17.555, 15.273], [15.339, -16.293, 15.285], [13.334, -11.066, 15.502], [18.488, -15.881, 15.289], [16.7, -10.039, 15.288], [7.621, -13.051, 18.251], [6.089, -7.531, 18.271], [12.311, -17.505, 18.256], [10.73, -12.145, 18.419], [15.387, -16.417, 18.252], [13.803, -11.104, 18.415], [8.023, -9.973, 18.239], [9.668, -15.32, 18.323], [12.743, -14.451, 18.447], [11.114, -9.101, 18.3], [15.84, -13.36, 18.314], [17.275, -18.836, 18.256], [8.604, -9.763, 21.369], [10.155, -15.137, 21.369], [13.258, -14.242, 21.369], [11.706, -8.867, 21.369], [16.361, -13.346, 21.369], [17.912, -18.72, 21.369], [10.155, -12.226, 21.369], [11.706, -17.6, 21.369], [14.809, -16.705, 21.369], [13.258, -11.33, 21.369], [17.912, -15.809, 21.369], [16.361, -10.435, 21.369], [7.828, -12.898, 24.302], [6.277, -7.524, 24.302], [12.482, -17.376, 24.302], [10.931, -12.002, 24.302], [15.585, -16.481, 24.302], [14.034, -11.107, 24.302], [7.828, -9.987, 24.302], [9.379, -15.361, 24.302], [12.482, -14.466, 24.302], [10.931, -9.091, 24.302], [15.585, -13.57, 24.302], [17.136, -18.944, 24.302]]}, "work_of_adhesion_is_capped": "The calculated work to part is larger than the metal's own work of cohesion, so the work of adhesion is the latter. The work to part is the interface's, and a margin of under about 0.1 J/m² doesn't settle which would break first.", "notes_on_the_results": {"warnings": ["The first layer's atoms have moved sideways against one another by 0.6 Å in rms, so that layer has turned or rearranged under the rest of the film, and the results are for that structure. In PET-MAD this placing takes 2.76 J/m² to part, against a median of 2.76 for all 16."]}, "run_times": ["search of a film's placings with PET-MAD (126 atoms): 61 s on 16 vCPUs (Intel Xeon).", "r²SCAN+rVV10 relaxation of a slab, 5 runs (48 to 126 atoms): 38 to 457 s each on 16 vCPUs (AMD EPYC, Intel Xeon)."]}